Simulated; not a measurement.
{"formula": "Ba3MgTa2O9", "space_group": "P-3m1", "property": "the gap and the moments in a hybrid functional", "method": {"name": "a hybrid functional, starting from the crystal as relaxed in r²SCAN", "program": "dft", "settings": {"hybrid": "r2SCANh"}, "run_in": "r²SCANh", "as_run": ["The DFT code calculated the crystal as relaxed in r²SCAN, with no atom moved, in r²SCANh, which has 10% exact exchange at every range, with the rest of exchange and correlation from r²SCAN."], "in_general": "Bands and any moments are made self-consistent in the hybrid from the ground state's magnetic order, with atoms held and without spin–orbit coupling. The less a crystal screens, the more exact exchange it needs. In our tests against 125 nonmagnetic solids' measured gaps, HSE06 was mostly nearer where PBE0 gave under 5 eV, which averaged 0.5 too wide. PBE0 was nearer above. Beyond 6.5 eV both fell short. The DFT code gives the levels and the moments, and our own scripts find the band edges among them."}, "notes": ["The DFT code calculated the crystal as relaxed in r²SCAN, with no atom moved, in r²SCANh, which has 10% exact exchange at every range, with the rest of exchange and correlation from r²SCAN."], "structure": {"cell": {"a": 5.781, "c": 7.102}, "sites": [["Ba", "1a", 0, 0, 0], ["Ba", "2d", "1/3", "2/3", 0.3363], ["Mg", "1b", 0, 0, 0.5], ["Ta", "2d", "1/3", "2/3", 0.823], ["O", "3e", 0.5, 0, 0], ["O", "6i", 0.1719, 0.8281, 0.6752]], "relaxed_in": "r²SCAN", "starting_structure": "a measured one from the Crystallography Open Database"}, "values": {"band_gap_by_r²SCANh_in_eV": 4.71}, "notes_on_the_results": {"notes": ["Band gap (r²SCANh): 4.71 eV, indirect, from A to Γ. The least direct gap is 4.89 eV, at Γ. r²SCAN's own gap is 3.89 eV, and its least direct gap is 4.07 eV."]}, "run_times": {"this_calculation": ["r²SCANh single point with band energies (15 atoms, 36 k-points, bands at 2 k-points): 25 s on 16 vCPUs (AMD EPYC)."]}}